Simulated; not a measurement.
{"formula": "Sc2Zn2Ge3", "space_group": "C2/m", "property": "electric field gradients and quadrupole couplings", "method": {"name": "r²SCAN", "program": "dft", "known_error": "In our tests on 74 crystals, 83 quadrupole couplings of various elements lay typically 10% from the measured ones, and within 25% four times in five, though small ones can be far off."}, "notes": ["The gradients are for atoms at rest. Vzz is the tensor's principal value of largest size. A coupling is the size of eQVzz/h, for the isotope's tabulated quadrupole moment Q (Stone, IAEA, INDC(NDS)-0833, 2021). A site's number counts its element's sites in the structure's order."], "caution": "Some of these results are doubtful; see the notes after them.", "structure": {"cell": {"a": 14.635, "b": 4.013, "c": 10.947, "beta": 126.53}, "sites": [["Sc", "4i", 0.0842, 0, 0.4302], ["Sc", "4i", 0.2332, 0, 0.8297], ["Zn", "4i", 0.0927, 0, 0.1668], ["Zn", "4i", 0.4554, 0, 0.1845], ["Ge", "4i", 0.1269, 0, 0.9734], ["Ge", "4i", 0.3218, 0, 0.657], ["Ge", "4i", 0.4088, 0, 0.3729]], "relaxed_in": "r²SCAN", "starting_structure": "a calculated one from the Alexandria database"}, "values": {"sites": {"Sc1": {"Vzz_1e21_V_per_m2": 0.84, "asymmetry": 0.9, "Vzz_axis": "at 17° to its shortest bond (to Ge)", "isotope": "45Sc", "quadrupole_coupling_size_MHz": 4.48, "highest_NQR_line_MHz": 0.876}, "Sc2": {"Vzz_1e21_V_per_m2": -1.07, "asymmetry": 0.15, "Vzz_axis": "at 55° to its shortest bond (to Ge)", "isotope": "45Sc", "quadrupole_coupling_size_MHz": 5.7, "highest_NQR_line_MHz": 1.22}, "Zn1": {"Vzz_1e21_V_per_m2": -2.77, "asymmetry": 0.4, "isotope": "67Zn", "quadrupole_coupling_size_MHz": 8.17, "highest_NQR_line_MHz": 2.38}, "Zn2": {"Vzz_1e21_V_per_m2": 3.0, "asymmetry": 0.02, "isotope": "67Zn", "quadrupole_coupling_size_MHz": 8.84, "highest_NQR_line_MHz": 2.65}, "Ge1": {"Vzz_1e21_V_per_m2": 3.9, "asymmetry": 0.43, "isotope": "73Ge", "quadrupole_coupling_size_MHz": 18.5, "highest_NQR_line_MHz": 3.04}, "Ge2": {"Vzz_1e21_V_per_m2": -6.68, "asymmetry": 0.32, "isotope": "73Ge", "quadrupole_coupling_size_MHz": 31.7, "highest_NQR_line_MHz": 5.23}, "Ge3": {"Vzz_1e21_V_per_m2": -6.0, "asymmetry": 0.62, "isotope": "73Ge", "quadrupole_coupling_size_MHz": 28.4, "highest_NQR_line_MHz": 4.59}}}, "ground_state": {"method": "r²SCAN", "program": "dft", "energy_above_hull_meV_per_atom": 29, "magnetic_order": "none"}, "notes_on_the_results": {"notes": ["At Zn1, Zn2, Ge1, Ge2 and Ge3, a coarser mesh of k-points may change the gradient by up to a quarter, or by 0.04 × 10²¹ V/m² where it is small.", "Where the asymmetry is near 1, Vzz's sign and axis say little."]}, "run_times": {"this_property": ["r²SCAN single point with electric field gradients, 2 runs (14 atoms): 20 s (400 k-points) and 32 s (756 k-points) on 16 vCPUs (AMD EPYC)."]}}